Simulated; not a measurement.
{"formula": "CuZnGaF6", "space_group": "P-31c", "property": "Bader charges", "method": {"name": "r²SCAN, with Bader's analysis of the density", "program": "our DFT code", "known_error": "In our tests on over 100 crystals, our DFT code's and VASP's mean charges of an element differed by 0.01 e in the median, and by about 0.3 e at most, in perchlorates, where our DFT code's match a calculation with all the electrons."}, "notes": ["A Bader charge is not an oxidation state: in a salt it's usually smaller, and in an alloy it also counts how the atoms share the space.", "Our own script averages the atoms' charges, and gives any maximum of the density on a bond between two like atoms of a non-metal or metalloid to those atoms.", "Electrons between the atoms, as in an electride, count as an atom's unless the density has a maximum there.", "The remaining notes are on the crystal's structure and ground state.", "r²SCAN puts Cu's and Ag's filled d levels too high, so such a compound's gap is typically 1 to 2 eV too narrow, and can close."], "values": {"mean_charges_e": {"Cu": 0.88, "Zn": 1.51, "Ga": 2.18, "F": -0.76}, "mean_basin_volumes_Å3": {"Cu": 12.9, "Zn": 8.8, "Ga": 6.5, "F": 13.2}}, "structure": {"cell": {"a": 5.198, "c": 9.182}, "sites": [["Cu", "2b", 0, 0, 0], ["Zn", "2c", "1/3", "2/3", 0.25], ["Ga", "2d", "2/3", "1/3", 0.25], ["F", "12i", 0.0193, 0.3691, 0.6363]], "relaxed_in": "r²SCAN", "starting_structure": "a calculated one from the Alexandria database"}, "ground_state": {"method": "r²SCAN", "program": "our DFT code", "energy_above_hull_meV_per_atom": 118, "magnetic_order": "none"}, "run_times": {"this_property": ["Our DFT code, r²SCAN single point with Bader charges (18 atoms, 600 k-points): 13 s on 16 vCPUs (AMD EPYC)."]}}